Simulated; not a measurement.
{"formula": "RuV2Te6", "space_group": "C2/c", "property": "relaxed structure and formation energy", "method": {"name": "r²SCAN+rVV10", "program": "dft", "known_error": "On layered crystals in our tests, it missed measured formation enthalpies by 0.08 eV per atom and volumes by 1.9% on average. Its competing phases and elements may have used any of our builds. Put on one zero, their energies agreed within 0.13 meV per atom in nine of ten, but about one magnetic run in fifty ended in another state."}, "notes": ["A learned potential took the relaxation's first steps, and DFT finished it. No distortion of lower symmetry was looked for, except any that an order of spins or orbitals brings, so the crystal may be unstable against one.", "The values with spin–orbit coupling rest on a further run, with no atom moved and the spins started along c. All the others leave it out.", "The hull is built from a list of measured and predicted phases of these elements, in the same method. Most of those were relaxed by a learned potential and then loosely by DFT, which in a few left the potential's cell as it was.", "In our tests the cohesive energies of 22 transition metals missed by 0.4 eV per atom on average, and a compound carries its elements' errors in proportion.", "The states at the Fermi level are averaged over about 0.1 eV.", "A label such as Te1 counts that element's sites, in the structure's order.", "The formation energy is relative to hcp Ru, bcc V and trigonal Te.", "Our list of phases has no other structure of this formula, so none was compared.", "r²SCAN+rVV10 can give a metal moments that are too large, or that the real one lacks, and can choose the wrong order."], "structure": {"cell": {"a": 11.689, "b": 13.682, "c": 6.474, "beta": 95.46}, "sites": [["Ru", "4e", 0, 0.044, 0.25], ["V", "8f", 0.2466, 0.0018, 0.2045], ["Te", "8f", 0.0879, 0.426, 0.0168], ["Te", "8f", 0.1041, 0.1124, 0.9334], ["Te", "8f", 0.1832, 0.149, 0.4335]], "relaxed_in": "r²SCAN+rVV10", "before_relaxation": {"source": "a calculated one from the Alexandria database", "space_group": "C2/c", "cell": {"a": 12.036, "b": 14.952, "c": 6.229, "beta": 95.92}, "sites": [["Ru", "4e", 0, 0.0367, 0.25], ["V", "8f", 0.2393, 0.0003, 0.2007], ["Te", "8f", 0.0994, 0.4361, 0.0196], ["Te", "8f", 0.1068, 0.1076, 0.9317], ["Te", "8f", 0.1786, 0.1388, 0.4343]]}}, "values": {"formation_energy_eV_per_atom": -0.296, "energy_above_hull_meV_per_atom": 206, "cohesive_energy_eV_per_atom": 3.81, "band_gap_eV": 0.0, "states_at_fermi_level_per_eV_per_atom": 0.29, "unenhanced_sommerfeld_coefficient_mJ_per_K2_per_mol_of_atoms": 0.69, "density_g_per_cm3": 6.24, "volume_Å3_per_atom": 28.63, "magnetic_order": "antiferromagnetic", "kind_of_order_is_decided_in_this_method": true, "net_moment_μB_per_formula_unit": 0.0, "formation_energy_with_spin_orbit_eV_per_atom": -0.29, "band_gap_with_spin_orbit_eV": 0.0, "states_at_fermi_level_with_spin_orbit_per_eV_per_atom": 0.29, "dimensions_of_bonding": 2, "is_polar": false, "nearest_neighbours_Å": {"Ru–Te": 2.65, "V–Te": 2.65}, "neighbours": {"Ru": "6 Te (2 at 2.65, 2 at 2.68 and 2 at 2.75 Å) and 2 V at 2.98 Å", "V": "6 Te at 2.65 to 2.81 Å, 1 Ru at 2.98 Å and 2 V at 3.24 Å", "Te1": "2 V at 2.70 and 2.72 Å and 1 Te at 2.88 Å", "Te2": "2 Ru at 2.65 and 2.68 Å and 2 V at 2.75 and 2.81 Å", "Te3": "2 V at 2.65 and 2.76 Å and 1 Ru at 2.75 Å"}, "shortest_distances_of_other_pairs_Å": {"Ru–Ru": 3.45}, "lowest_mixture_of_other_formulas": [{"formula": "VTe2", "space_group": "Pa-3", "share_of_atoms": 0.667, "formation_energy_eV_per_atom": -0.547, "structure_is_by_analogy": true}, {"formula": "RuTe2", "space_group": "Pnnm", "share_of_atoms": 0.333, "formation_energy_eV_per_atom": -0.413, "structure_is_from": "the Materials Project"}], "energy_above_that_mixture_meV_per_atom": 206}, "notes_on_the_results": {"notes": ["Through its 6 Te, Ru shares faces with 2 V, edges with 2 Ru and 2 V, and corners with 2 V. Through its 6 Te, V shares faces with 1 Ru and 2 V, an edge with 1 Ru, and a corner with 1 Ru.", "The strongest bonds, judged by their lengths, form layers, and the shortest contact between those is Te–Te at 3.25 Å.", "It has no gap, as the valence and conduction bands overlap, by at least 0.24 eV.", "With spin–orbit coupling it has no gap, as the valence and conduction bands overlap by at least 0.22 eV. Without it there is none, as they overlap by at least 0.24 eV. The two overlaps come from different k-points, so a change in them needn't all be the coupling's."]}, "run_times": {"relaxation_and_ground_state": ["The learned potential PET-OMat, first guess at the structure, which DFT may not use (18 atoms): 11 s on 4 vCPUs (AMD EPYC).", "r²SCAN+rVV10 single point, 23 runs: from 12 s (18 atoms, 16 k-points, spin-polarised) to 4.2 min (36 atoms, 54 k-points, spin-polarised, light settings) on 16 vCPUs (Intel Xeon), summing to 31 min.", "r²SCAN+rVV10 relaxation, 5 runs (spin-polarised): from 70 s (18 atoms, 72 k-points, 10 steps) to 4.4 min (36 atoms, 54 k-points, 7 steps) on 16 vCPUs (Intel Xeon), summing to 12 min.", "r²SCAN+rVV10 single point with band energies, 3 runs (36 atoms, 96 k-points, spin-polarised): from 3.2 min (bands at 17 k-points) to 11 min (bands at 100 k-points) on 16 vCPUs (Intel Xeon), summing to 18 min.", "r²SCAN+rVV10 single point with density of states (36 atoms, 24 k-points, 192-point k-mesh for the density of states, spin-polarised): 1.9 min on 16 vCPUs (Intel Xeon).", "r²SCAN+rVV10+SOC single point with density of states (36 atoms, 24 k-points, 192-point k-mesh for the density of states): 7.7 min on 16 vCPUs (Intel Xeon).", "r²SCAN+rVV10+SOC single point with band energies (36 atoms, 24 k-points, bands at 15 k-points): 7.0 min on 16 vCPUs (Intel Xeon).", "Together these used 20 vCPU-hours."]}}